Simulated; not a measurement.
{"formula": "Ba2Sn3O8", "space_group": "C2/m", "property": "surface energy and band edges", "of": {"face": "(3 1 -1)", "termination": "O, with O at 0.19 Å and Sn at 0.49 Å beneath it as cut"}, "method": {"name": "r²SCAN on a slab, with HSE06 for the band edges that are marked so", "program": "dft", "known_error": "In our tests on ten faces, ionisation energies were on average 0.4 eV off in HSE06 and 0.8 in r²SCAN, and up to 1.1 and 1.7 too low (MgO), and seven faces' affinities 0.3 and 0.4 eV off on average, and up to 0.9 and 1.2; the surface energy is untested."}, "notes": ["The cut breaks 6.3 Ba–O (2.58 to 2.87 Å) and 6.3 Sn–O (2.06 to 2.21 Å) bonds per nm², for the two new faces together.", "The slab is bare and stoichiometric. A learned potential (PET-OMat) chose its cut and starting positions, from which r²SCAN relaxed it, with its middle held. A reconstruction may have been missed.", "The values leave out spin–orbit coupling.", "The remaining notes are on the crystal's structure and ground state.", "The gap in r²SCAN is typically 20 to 30% too narrow, by our tests."], "structure": {"cell": {"a": 12.628, "b": 6.49, "c": 5.475, "beta": 110.01}, "sites": [["Ba", "4i", 0.2822, 0, 0.832], ["Sn", "2a", 0, 0, 0], ["Sn", "4h", 0, 0.2594, 0.5], ["O", "4i", 0.0914, 0, 0.4031], ["O", "4i", 0.3966, 0, 0.5215], ["O", "8j", 0.0929, 0.2169, 0.8853]], "relaxed_in": "r²SCAN", "starting_structure": "a calculated one, made by putting other elements into a structure from the Materials Project or the Crystallography Open Database and relaxing it with the learned potential PET-OMat", "slab": {"atoms": 78, "thickness_A": 19.8, "surface_cell": {"a": 7.53, "b": 8.49, "gamma": 87.4}}}, "values": {"surface_energy_J_per_m2": 0.73, "ionisation_energy_eV": 6.15, "electron_affinity_eV": 3.3, "ionisation_energy_hse06_eV": 6.91, "electron_affinity_hse06_eV": 3.04, "gap_at_face_eV": 2.85, "tensile_surface_stress_averaged_over_directions_N_per_m": 0.4, "outer_atoms_move_out_from_slab_middle_A": {"O": -0.12}}, "ground_state": {"method": "r²SCAN", "program": "dft", "energy_above_hull_meV_per_atom": 46, "magnetic_order": "none"}, "run_times": {"this_property": ["The learned potential PET-OMat, first guess at the structure, which DFT may not use (13 atoms): 10 s on 4 vCPUs (Intel Xeon).", "The learned potential PET-OMat, screening and relaxations of candidate slabs, 3 runs (at most 128 atoms): from 46 s (1 face) to 9.7 min (15 faces) on 16 vCPUs, summing to 12 min.", "r²SCAN relaxation in a fixed cell, 2 runs (26 atoms, 9 k-points, cell with vacuum): 31 s (5 steps) and 44 s (6 steps) on 4 vCPUs (Intel Xeon).", "r²SCAN relaxation in a fixed cell, 4 runs (cell with vacuum): from 15 s (39 atoms, 9 k-points, 5 steps) to 47 s (78 atoms, 6 k-points, 5 steps) on 16 vCPUs (AMD EPYC), summing to 1.9 min.", "r²SCAN single point, 7 runs: from 10 s (13 atoms, 72 k-points) to 56 s (26 atoms, 12 k-points, cell with vacuum) on 4 vCPUs, summing to 2.5 min.", "r²SCAN single point, 5 runs (cell with vacuum): from 15 s (52 atoms, 4 k-points) to 35 s (78 atoms, 9 k-points) on 16 vCPUs (AMD EPYC), summing to 1.9 min.", "r²SCAN single point with band energies, 3 runs (cell with vacuum): from 33 s (39 atoms, 16 k-points, bands at 22 k-points) to 69 s (78 atoms, 9 k-points, bands at 20 k-points) on 16 vCPUs (AMD EPYC), summing to 2.4 min.", "r²SCAN single point with band energies, 2 runs (13 atoms, bands at 1 k-point): 9 s (32 k-points) and 11 s (48 k-points) on 4 vCPUs (AMD EPYC).", "HSE06 single point with band energies (13 atoms, 48 k-points, bands at 3 k-points): 21 s on 16 vCPUs (AMD EPYC).", "HSE06 single point, 3 runs (cell with vacuum): from 2.2 min (26 atoms, 6 k-points) to 48 min (52 atoms, 4 k-points) on 16 vCPUs (AMD EPYC), summing to 54 min.", "Together these used 20 vCPU-hours.", "These runs were for 3 cuts of its faces together."]}}